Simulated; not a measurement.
{"formula": "RbScCr2O8", "space_group": "C2/m", "property": "dielectric response", "method": {"name": "r²SCAN perturbation theory, at 0 K", "program": "dft", "known_error": "In our tests against measurements, in r²SCAN, electronic permittivities under 5, in transition metals' compounds, were typically 10% off (4 crystals), and static ones under 20 were 4% off (85, mostly measured at room temperature)."}, "notes": ["The indices and the reflectance, at normal incidence, hold well below the gap and above the vibrations, and the polarisability is by Clausius and Mossotti's relation. A single permittivity is a mean over directions, and the single index and the reflectance follow from the mean electronic permittivity. The principal indices are listed lowest first, and the birefringence is their spread.", "Tensors have x along a and y in the plane of a and b, and a Born tensor is that of the atom at its site's listed position, with a row for each direction of the field. An element's sites are numbered in the structure's order.", "The listed frequencies are harmonic, at Γ and transverse, with each degenerate set given once. Stability away from Γ wasn't calculated.", "The remaining notes are on the crystal's structure and ground state.", "In a chromate or an alkali metal's vanadate, the gap in r²SCAN can be too wide, as four were by 15 to 23% in our tests."], "structure": {"cell": {"a": 9.052, "b": 5.607, "c": 8.099, "beta": 94.37}, "sites": [["Rb", "2a", 0, 0, 0], ["Sc", "2c", 0, 0, 0.5], ["Cr", "4i", 0.3697, 0, 0.7087], ["O", "4i", 0.225, 0, 0.5742], ["O", "4i", 0.3201, 0, 0.8938], ["O", "8j", 0.0299, 0.2576, 0.3187]], "relaxed_in": "r²SCAN", "starting_structure": "a calculated one from the Materials Cloud three-dimensional crystals database, as copied in the data set Massive Atomic Diversity"}, "values": {"static_permittivity": 8.87, "electronic_permittivity": 3.2, "ionic_permittivity": 5.67, "refractive_index": 1.79, "principal_refractive_indices": [1.702, 1.796, 1.86], "birefringence": 0.158, "reflectance_below_the_gap": 0.08, "electronic_polarisability_Å3_per_formula_unit": 20.7, "static_permittivity_tensor": [[9.79, 0, -0.34], [0, 11.0, 0], [-0.34, 0, 5.8]], "electronic_permittivity_tensor": [[3.23, 0, 0.02], [0, 3.46, 0], [0.02, 0, 2.9]], "born_charges_e": [{"site": "Rb", "mean": 1.32, "tensor": [[1.12, 0, 0.17], [0, 1.29, 0], [-0.07, 0, 1.56]]}, {"site": "Sc", "mean": 5.05, "tensor": [[5.49, 0, -1.31], [0, 5.97, 0], [0.87, 0, 3.67]]}, {"site": "Cr", "mean": 3.45, "tensor": [[3.55, 0, 0.54], [0, 3.84, 0], [-0.15, 0, 2.97]]}, {"site": "O1", "mean": -1.78, "tensor": [[-3.35, 0, -1.62], [0, -0.65, 0], [-1.42, 0, -1.33]]}, {"site": "O2", "mean": -1.11, "tensor": [[-0.66, 0, 0.46], [0, -0.46, 0], [0.69, 0, -2.22]]}, {"site": "O3", "mean": -1.87, "tensor": [[-1.42, -1.4, 0.59], [-1.36, -3.18, 0.97], [0.23, 0.6, -1.02]]}], "infrared_active_frequencies_cm-1": [45, 58, 88, 95, 130, 160, 243, 257, 345, 354, 359, 385, 425, 441, 849, 867, 938, 990], "permittivity_that_each_adds": [0.62, 0.34, 0.43, 0.04, 0.09, 0.44, 1.09, 1.09, 0.04, 0.12, 0.22, 0.04, 0.13, 0.17, 0.35, 0.26, 0.12, 0.06], "other_optical_frequencies_cm-1": [75, 91, 108, 139, 188, 251, 363, 376, 391, 418, 439, 845, 879, 966, 1036], "highest_polar_longitudinal_frequency_cm-1": 1040}, "ground_state": {"method": "r²SCAN", "program": "dft", "energy_above_hull_meV_per_atom": 0, "magnetic_order": "none"}, "notes_on_the_results": {"notes": ["Of the 5.67 that the ions add to the mean permittivity, 1.09 comes from the vibration at 243 cm⁻¹ (kinetic energy 74% Sc and 18% O), 1.09 from that at 257 cm⁻¹ (59% Sc and 39% O) and 0.62 from that at 45 cm⁻¹ (73% Rb and 13% O). The polar vibrations' mean frequency, weighted by what each adds and taken over inverse squares, is 103 cm⁻¹.", "The lowest optical vibration's kinetic energy is 73% Rb and 13% O, and the highest one's 68% O and 32% Cr.", "The structure's symmetry forbids piezoelectricity."]}, "run_times": {"this_property": ["r²SCAN DFPT Γ-point phonons, permittivity and Born charges with their ground state (12 atoms, 75 k-points, further k-points of its own for the field's response): 30 s on 16 vCPUs (AMD EPYC)."]}}